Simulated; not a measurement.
{"step": "CHCN* → CH* + CN*", "face": "CoSi₂(111)", "about": "Part of a network of reactions for the thermal atomic layer deposition of CoSi2 on itself. The slab was cut from the crystal at rev-vdW-DF2's lattice (a = 5.349 Å), and is 10.7 Å thick, with its lowest 50% of atoms held and Si outermost. In rev-vdW-DF2 it had the lowest surface energy of 18 endings of 9 low-index faces that aren't polar, each in its smallest cell, at chemical potentials midway between those of the film's equilibria with its two neighbouring solids. In rev-vdW-DF2's tests of this slab with Cl, CO and an adatom, a finer k-mesh than the energies' moved an energy of adsorption by up to 0.02 eV (1.6%), a wider cell (where the site was the same) by 0.01 eV (1.2%), and more held layers by 0.09 eV (7.5%), where the percentages are of those energies' mean size.", "method": "Plane-wave PAW DFT in our DFT code. rev-vdW-DF2 made the structures and vibrations, from starts that learned potentials proposed, and r²SCAN+rVV10, optB88-vdW and RPBE are single points on those structures. optB88-vdW is close kin to rev-vdW-DF2, so their agreement shows little, and RPBE has no dispersion, so it binds large fragments too weakly. A star marks what is adsorbed. Each fragment is alone in its cell on a clean face, where a film that grows is crowded and rough. Energies are electronic, with no zero-point energy unless they say so. The slab is Co36Si72, with its lowest 54 atoms held, in a cell of 1.12 nm² by 27.5 Å, with a dipole correction. Its k-mesh is 2×2 shifted for structures and 3×3 shifted for energies, which are extrapolated from a Gaussian smearing of 0.2 eV. Each energy had a search for lower electronic states. rev-vdW-DF2's also tested for a magnet, and the other methods have spin only where it found one. Wavenumbers are with the slab held still, so by the reduced mass the stretch of a bond to one of its atoms is too low, by up to about half where that atom is much the lighter. Reactants and products are each at their lowest found, and apart, from runs that aren't among those timed here. Atoms count as bonded within 1.22 times the sum of their covalent radii plus 0.1 Å, and hollows of different stacking aren't told apart.", "search": "The learned potential PET-MAD began 18 scans and 40 guesses with the bonds half made, and refined the lowest, which it also tried at 24 other places. Another learned potential climbed from 32 copies of the lowest tops. DFT tried 1 of the lowest paths, and a lower one may exist. Moves between sites and conformers are taken to be faster than the step. One calculator jumped between all these structures, which is the likely cause of any warning on its trajectory's energy.", "known_errors": ["Against 15 barriers of small molecules on Ru, Rh, Ir and NiAl, derived from measurements (three are those of functionals that match molecular beams, one of them RPBE), the mean absolute error was 0.41 eV (46% of the mean size) in rev-vdW-DF2, 0.50 (55%) in r²SCAN+rVV10, 0.35 (39%) in optB88-vdW and 0.16 (18%) in RPBE. On average rev-vdW-DF2 put the 7 from the gas 0.56 eV (77%) too low, the 5 splittings on the surface 0.29 eV (31%) too low and the 3 recombinations 0.28 eV (22%) too high. In rev-vdW-DF2, 29 differences between them of over 0.2 eV (0.87 on average) were 58% off, and 86% had the right sign. So rev-vdW-DF2 missed our pass mark (0.2 eV and 25%, with differences under 50% off and 85% right in sign). RPBE met it. Trends between faces are barely tested. No measured case had a halogen, a precursor or a large ligand, or was on Mo or a silicide.", "A random 162 steps were searched again on PET-MAD alone, about three times as hard and from another seed. In rev-vdW-DF2 its top was over 0.1 eV lower (about 14% of a typical barrier) in 24, and that much higher in 11. Only 10 of the lower ones were converged saddles that lead to the products, and those were at most 0.5 eV lower.", "As a test of the program alone, VASP made r²SCAN+rVV10 single points on the same structures for 1099 steps of smaller fragments without spin. Its barriers differed from our DFT code's by a mean 0.004 eV (0.6% of their mean size), and by at most 0.03."], "outcome": "The top is a saddle that was converged on DFT's forces, with a negative curvature along its mode. DFT relaxations from its two sides gave the structures before and after it. Those could stop at 0.05 eV/Å, so either may be a shelf and no true minimum.", "top_above_the_reactants_eV": {"rev-vdW-DF2": 1.36, "r²SCAN+rVV10": 1.49, "optB88-vdW": 1.35, "RPBE": 1.44, "range": "0.14 eV, 10% of their mean size (0.14 eV without RPBE)"}, "reaction_energy_eV": {"rev-vdW-DF2": 0.85, "r²SCAN+rVV10": 0.81, "optB88-vdW": 0.88, "RPBE": 0.99, "range": "0.18 eV, 20% of their mean size (0.07 eV without RPBE)", "signs": "agree"}, "rates": {"about": "By transition-state theory, at kT/h over the highest in free energy of the top and the two sides, with no tunnelling, diffusion or count of equivalent paths. Where two fragments meet, a constant is per site, and is to be multiplied by both coverages. The adsorbate's atoms vibrate harmonically on a rigid slab, with imaginary modes and those under 50 cm⁻¹ raised to that, which understates the entropy of what is loosely bound.", "°C": [200, 300, 400], "forward": {"rev-vdW-DF2_zero_point_change_to_the_top_eV": -0.08, "rev-vdW-DF2_prefactor_over_the_top_at_300_°C_per_s": "4.4e+12", "log10_rate_constant_per_s": {"rev-vdW-DF2": [-1.1, 1.4, 3.1], "r²SCAN+rVV10": [-2.5, 0.2, 2.1], "optB88-vdW": [-1.0, 1.4, 3.1], "RPBE": [-1.9, 0.7, 2.5], "range": [1.5, 1.2, 1.0], "range_without_RPBE": [1.5, 1.2, 1.0]}}, "backward": {"rev-vdW-DF2_zero_point_change_to_the_top_eV": -0.04, "rev-vdW-DF2_prefactor_over_the_top_at_300_°C_per_s": "6.8e+12", "log10_rate_constant_per_s": {"rev-vdW-DF2": [7.7, 8.6, 9.3], "r²SCAN+rVV10": [6.0, 7.2, 8.1], "optB88-vdW": [8.1, 9.0, 9.6], "RPBE": [8.5, 9.3, 9.8], "range": [2.5, 2.1, 1.7], "range_without_RPBE": [2.1, 1.8, 1.5]}}}, "in_rev-vdW-DF2": {"apart": {"CHCN*": "C to 1 Co and 1 Si (×2); N to 1 Si", "CH*": "C to 2 Co and 2 Si", "CN*": "C to 1 Co and 1 Si; N to 1 Co and 1 Si"}, "along_the_path": {"before": {"eV_against_the_top_on_the_structures_mesh": -0.91, "parting_C1–C3_Å": 1.46, "bonded": "C to 1 Co and 1 Si; C to 1 Si; N to 1 Co and 1 Si"}, "top": {"eV_against_the_top_on_the_structures_mesh": 0.0, "parting_C1–C3_Å": 2.24, "bonded": "C to 1 Co and 1 Si (×2); N to 1 Co and 1 Si"}, "after": {"eV_against_the_top_on_the_structures_mesh": -0.21, "parting_C1–C3_Å": 3.02, "bonded": "C to 1 Co and 1 Si (×2); N to 1 Co and 1 Si"}}, "at_the_top": {"bonds_to_the_slab_Å": {"C1–Si(s)": [1.86], "C1–Co(s)": [1.87], "C3–Si(s)": [1.88], "C3–Co(s)": [2.11], "N4–Si(s)": [1.85], "N4–Co(s)": [2.1]}, "own_bonds_Å": {"C1–H2": 1.09, "C3–N4": 1.24}, "bader_charge_e": -2.31, "bader_charges_e": {"C1": -1.0, "H2": 0.07, "C3": 0.09, "N4": -1.47}, "work_function_eV": {"clean": 5.15, "with_it": 4.93}, "d_band_centre_of_the_bonded_atoms_when_clean_eV": -1.26, "largest_move_of_a_slab_atom_Å": 0.25, "wavenumbers_cm-1": "323i 211 310 361 379 436 464 615 707 831 1570 3057", "structure_Å": "C1 0.00 0.00 1.10; H2 -0.20 0.34 2.12; C3 -1.53 -1.63 1.22; N4 -1.24 -2.84 1.30; Co(s) -0.39 0.72 -0.57; Si(s) 1.55 -0.54 0.22; Co(s) -2.15 -2.55 -0.57; Si(s) -2.29 -0.28 0.15; Si(s) -0.17 -3.78 0.12"}}, "run_times": ["a search for a fragment's poses with the learned potential PET-MAD (112 atoms): 542 s on 16 vCPUs (AMD EPYC).", "a search for a step's saddles with the learned potential PET-MAD (112 atoms): 1,128 s on 16 vCPUs (AMD EPYC).", "rev-vdW-DF2 search for a saddle and its ends in our DFT code, with the learned potential PET-MAD choosing the steps (112 atoms): 328 s on 16 vCPUs (AMD EPYC).", "rev-vdW-DF2 relaxation of a slab in our DFT code (108 atoms): 32 s on 16 vCPUs (AMD EPYC).", "rev-vdW-DF2 single point on a slab in our DFT code, with a search for lower electronic states, 3 runs (108 to 112 atoms): 19 to 408 s each on 16 vCPUs (AMD EPYC).", "r²SCAN+rVV10 single point on a slab in our DFT code, with a search for lower electronic states, 2 runs (108 to 112 atoms): 115 to 226 s each on 16 vCPUs (AMD EPYC).", "optB88-vdW single point on a slab in our DFT code, with a search for lower electronic states, 2 runs (108 to 112 atoms): 45 to 106 s each on 16 vCPUs (AMD EPYC).", "RPBE single point on a slab in our DFT code, with a search for lower electronic states, 2 runs (108 to 112 atoms): 34 to 38 s each on 16 vCPUs (AMD EPYC).", "searches for saddles and their ends with a learned potential, and not DFT (112 atoms): 25 s on one shared H100.", "rev-vdW-DF2 force constants of an adsorbate by finite differences in our DFT code (112 atoms): 428 s on 16 vCPUs (AMD EPYC)."]}